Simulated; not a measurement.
{"series": "dissociative adsorption, as the cover of the other sites changes (reaction: H₂S(g) → SH* + H*; crystal: Si; face: (001)-2×1; at the two atoms of one dimer (bare Si and bare Si))", "what_changes": "the cover of the other sites", "about": "These values are gathered from the members' own records, and the series may have further members that aren't given here. A pair of members is compared in the methods that have both. The methods disagree on it if two put it in opposite orders, each by more than any stated margin, and it's otherwise too close to tell if one is within that margin. Signs are counted likewise. A percentage is null where the mean size is within the margin. Agreement between methods doesn't show that they're right.", "quantities": [{"quantity": "the barrier from the lowest earlier minimum on the surface to the saddle, in eV", "methods_and_checks": [{"for": ["Cl", "H"], "about": "Plane-wave PAW DFT on slabs in the DFT code, with no zero-point terms. A learned potential proposed the structures, r²SCAN+rVV10 converged them, and any other method is a single point on those. This sort of step missed our check against measurements. Against 3 measured activation energies of hydrides' and HCl's sticking on Si(001) and Ge(001), with zero-point terms added and the lowest of our mechanisms for each, r²SCAN+rVV10 was off by 0.33 eV on average (98% of their mean size), and too low in each. On the same structures the error was 0.26 eV (77%) in HSE06-D3(BJ), 0.21 eV (62%) in rev-vdW-DF2, 0.19 eV (57%) in RPBE. An apparent activation energy of sticking is only a rough measure of the saddle's energy from the gas. RPBE has no dispersion term, so can put a state that dispersion binds, as it does a large adsorbed molecule, far too high. The methods' agreement is therefore also counted without it. A value “on a cluster” is a hybrid's on the slab, corrected to the named method on a cluster that is cut from it, and so isn't independent of that hybrid's."}, {"for": ["none"], "about": "Plane-wave PAW DFT on slabs in the DFT code, with no zero-point terms. A learned potential proposed the structures, r²SCAN+rVV10 converged them, and any other method is a single point on those. This sort of step missed our check against measurements. Against 3 measured activation energies of hydrides' and HCl's sticking on Si(001) and Ge(001), with zero-point terms added and the lowest of our mechanisms for each, r²SCAN+rVV10 was off by 0.33 eV on average (98% of their mean size), and too low in each. On the same structures the error was 0.26 eV (77%) in HSE06-D3(BJ), 0.21 eV (62%) in rev-vdW-DF2, 0.19 eV (57%) in RPBE. An apparent activation energy of sticking is only a rough measure of the saddle's energy from the gas. RPBE has no dispersion term, so can put a state that dispersion binds, as it does a large adsorbed molecule, far too high. The methods' agreement is therefore also counted without it."}], "members": [{"member": "Cl", "r²SCAN+rVV10": 0.23, "CCSD(T) on a cluster": 0.4, "HSE06-D3(BJ)": 0.27, "rev-vdW-DF2": 0.25, "RPBE": 0.21, "ωB97M-V on a cluster": 0.46}, {"member": "H", "r²SCAN+rVV10": 0.06, "CCSD(T) on a cluster": 0.16, "HSE06-D3(BJ)": 0.08, "rev-vdW-DF2": 0.06, "RPBE": 0.06, "ωB97M-V on a cluster": 0.19}, {"member": "none", "r²SCAN+rVV10": 0.2, "HSE06-D3(BJ)": 0.24, "rev-vdW-DF2": 0.2, "RPBE": 0.18}], "agreement": {"margin": 0.03, "all methods but CCSD(T) on a cluster and RPBE and ωB97M-V on a cluster": {"on_each_member's_sign": {"agree": 3, "disagree": 0}, "on_each_pair's_order": {"agree": 2, "disagree": 0, "too_close_to_tell": 1}}, "all methods": {"on_each_member's_sign": {"agree": 3, "disagree": 0}, "on_each_pair's_order": {"agree": 2, "disagree": 0, "too_close_to_tell": 1}}, "HSE06-D3(BJ) against r²SCAN+rVV10": {"on_each_member's_sign": {"agree": 3, "disagree": 0}, "on_each_pair's_order": {"agree": 2, "disagree": 0, "too_close_to_tell": 1}, "mean_difference": 0.0333, "mean_absolute_difference_as_percent_of_the_mean_size": 20.4, "mean_absolute_difference_in_changes_between_members_as_percent_of_their_mean_size": 11.8}, "rev-vdW-DF2 against r²SCAN+rVV10": {"on_each_member's_sign": {"agree": 3, "disagree": 0}, "on_each_pair's_order": {"agree": 2, "disagree": 0, "too_close_to_tell": 1}, "mean_difference": 0.00667, "mean_absolute_difference_as_percent_of_the_mean_size": 4.1, "mean_absolute_difference_in_changes_between_members_as_percent_of_their_mean_size": 11.8}, "RPBE against r²SCAN+rVV10": {"on_each_member's_sign": {"agree": 3, "disagree": 0}, "on_each_pair's_order": {"agree": 2, "disagree": 0, "too_close_to_tell": 1}, "mean_difference": -0.0133, "mean_absolute_difference_as_percent_of_the_mean_size": 8.2, "mean_absolute_difference_in_changes_between_members_as_percent_of_their_mean_size": 11.8}, "CCSD(T) on a cluster against r²SCAN+rVV10": {"on_each_member's_sign": {"agree": 2, "disagree": 0}, "on_each_pair's_order": {"agree": 1, "disagree": 0}, "mean_difference": 0.135, "mean_absolute_difference_as_percent_of_the_mean_size": 93.1, "mean_absolute_difference_in_changes_between_members_as_percent_of_their_mean_size": 41.2}, "ωB97M-V on a cluster against r²SCAN+rVV10": {"on_each_member's_sign": {"agree": 2, "disagree": 0}, "on_each_pair's_order": {"agree": 1, "disagree": 0}, "mean_difference": 0.18, "mean_absolute_difference_as_percent_of_the_mean_size": 124.1, "mean_absolute_difference_in_changes_between_members_as_percent_of_their_mean_size": 58.8}}}, {"quantity": "the largest rise on the whole way from the reactants to the products, any desorption included, in eV", "methods_and_checks": [{"for": ["Cl", "H"], "about": "Plane-wave PAW DFT on slabs in the DFT code, with no zero-point terms. A learned potential proposed the structures, r²SCAN+rVV10 converged them, and any other method is a single point on those. This sort of step missed our check against measurements. Against 3 measured activation energies of hydrides' and HCl's sticking on Si(001) and Ge(001), with zero-point terms added and the lowest of our mechanisms for each, r²SCAN+rVV10 was off by 0.33 eV on average (98% of their mean size), and too low in each. On the same structures the error was 0.26 eV (77%) in HSE06-D3(BJ), 0.21 eV (62%) in rev-vdW-DF2, 0.19 eV (57%) in RPBE. An apparent activation energy of sticking is only a rough measure of the saddle's energy from the gas. RPBE has no dispersion term, so can put a state that dispersion binds, as it does a large adsorbed molecule, far too high. The methods' agreement is therefore also counted without it. A value “on a cluster” is a hybrid's on the slab, corrected to the named method on a cluster that is cut from it, and so isn't independent of that hybrid's."}, {"for": ["none"], "about": "Plane-wave PAW DFT on slabs in the DFT code, with no zero-point terms. A learned potential proposed the structures, r²SCAN+rVV10 converged them, and any other method is a single point on those. This sort of step missed our check against measurements. Against 3 measured activation energies of hydrides' and HCl's sticking on Si(001) and Ge(001), with zero-point terms added and the lowest of our mechanisms for each, r²SCAN+rVV10 was off by 0.33 eV on average (98% of their mean size), and too low in each. On the same structures the error was 0.26 eV (77%) in HSE06-D3(BJ), 0.21 eV (62%) in rev-vdW-DF2, 0.19 eV (57%) in RPBE. An apparent activation energy of sticking is only a rough measure of the saddle's energy from the gas. RPBE has no dispersion term, so can put a state that dispersion binds, as it does a large adsorbed molecule, far too high. The methods' agreement is therefore also counted without it."}], "members": [{"member": "Cl", "r²SCAN+rVV10": 0.23, "CCSD(T) on a cluster": 0.4, "HSE06-D3(BJ)": 0.27, "rev-vdW-DF2": 0.25, "RPBE": 0.21, "ωB97M-V on a cluster": 0.46}, {"member": "H", "r²SCAN+rVV10": 0.06, "CCSD(T) on a cluster": 0.16, "HSE06-D3(BJ)": 0.08, "rev-vdW-DF2": 0.06, "RPBE": 0.06, "ωB97M-V on a cluster": 0.19}, {"member": "none", "r²SCAN+rVV10": 0.2, "HSE06-D3(BJ)": 0.24, "rev-vdW-DF2": 0.2, "RPBE": 0.18}], "agreement": {"margin": 0.03, "all methods but CCSD(T) on a cluster and RPBE and ωB97M-V on a cluster": {"on_each_member's_sign": {"agree": 3, "disagree": 0}, "on_each_pair's_order": {"agree": 2, "disagree": 0, "too_close_to_tell": 1}}, "all methods": {"on_each_member's_sign": {"agree": 3, "disagree": 0}, "on_each_pair's_order": {"agree": 2, "disagree": 0, "too_close_to_tell": 1}}, "HSE06-D3(BJ) against r²SCAN+rVV10": {"on_each_member's_sign": {"agree": 3, "disagree": 0}, "on_each_pair's_order": {"agree": 2, "disagree": 0, "too_close_to_tell": 1}, "mean_difference": 0.0333, "mean_absolute_difference_as_percent_of_the_mean_size": 20.4, "mean_absolute_difference_in_changes_between_members_as_percent_of_their_mean_size": 11.8}, "rev-vdW-DF2 against r²SCAN+rVV10": {"on_each_member's_sign": {"agree": 3, "disagree": 0}, "on_each_pair's_order": {"agree": 2, "disagree": 0, "too_close_to_tell": 1}, "mean_difference": 0.00667, "mean_absolute_difference_as_percent_of_the_mean_size": 4.1, "mean_absolute_difference_in_changes_between_members_as_percent_of_their_mean_size": 11.8}, "RPBE against r²SCAN+rVV10": {"on_each_member's_sign": {"agree": 3, "disagree": 0}, "on_each_pair's_order": {"agree": 2, "disagree": 0, "too_close_to_tell": 1}, "mean_difference": -0.0133, "mean_absolute_difference_as_percent_of_the_mean_size": 8.2, "mean_absolute_difference_in_changes_between_members_as_percent_of_their_mean_size": 11.8}, "CCSD(T) on a cluster against r²SCAN+rVV10": {"on_each_member's_sign": {"agree": 2, "disagree": 0}, "on_each_pair's_order": {"agree": 1, "disagree": 0}, "mean_difference": 0.135, "mean_absolute_difference_as_percent_of_the_mean_size": 93.1, "mean_absolute_difference_in_changes_between_members_as_percent_of_their_mean_size": 41.2}, "ωB97M-V on a cluster against r²SCAN+rVV10": {"on_each_member's_sign": {"agree": 2, "disagree": 0}, "on_each_pair's_order": {"agree": 1, "disagree": 0}, "mean_difference": 0.18, "mean_absolute_difference_as_percent_of_the_mean_size": 124.1, "mean_absolute_difference_in_changes_between_members_as_percent_of_their_mean_size": 58.8}}}, {"quantity": "the saddle's energy from the gas, in eV", "methods_and_checks": [{"for": ["Cl", "H"], "about": "Plane-wave PAW DFT on slabs in the DFT code, with no zero-point terms. A learned potential proposed the structures, r²SCAN+rVV10 converged them, and any other method is a single point on those. This sort of step missed our check against measurements. Against 3 measured activation energies of hydrides' and HCl's sticking on Si(001) and Ge(001), with zero-point terms added and the lowest of our mechanisms for each, r²SCAN+rVV10 was off by 0.33 eV on average (98% of their mean size), and too low in each. On the same structures the error was 0.26 eV (77%) in HSE06-D3(BJ), 0.21 eV (62%) in rev-vdW-DF2, 0.19 eV (57%) in RPBE. An apparent activation energy of sticking is only a rough measure of the saddle's energy from the gas. RPBE has no dispersion term, so can put a state that dispersion binds, as it does a large adsorbed molecule, far too high. The methods' agreement is therefore also counted without it. A value “on a cluster” is a hybrid's on the slab, corrected to the named method on a cluster that is cut from it, and so isn't independent of that hybrid's."}, {"for": ["none"], "about": "Plane-wave PAW DFT on slabs in the DFT code, with no zero-point terms. A learned potential proposed the structures, r²SCAN+rVV10 converged them, and any other method is a single point on those. This sort of step missed our check against measurements. Against 3 measured activation energies of hydrides' and HCl's sticking on Si(001) and Ge(001), with zero-point terms added and the lowest of our mechanisms for each, r²SCAN+rVV10 was off by 0.33 eV on average (98% of their mean size), and too low in each. On the same structures the error was 0.26 eV (77%) in HSE06-D3(BJ), 0.21 eV (62%) in rev-vdW-DF2, 0.19 eV (57%) in RPBE. An apparent activation energy of sticking is only a rough measure of the saddle's energy from the gas. RPBE has no dispersion term, so can put a state that dispersion binds, as it does a large adsorbed molecule, far too high. The methods' agreement is therefore also counted without it."}], "members": [{"member": "Cl", "r²SCAN+rVV10": -0.94, "CCSD(T) on a cluster": -0.73, "HSE06-D3(BJ)": -1.01, "rev-vdW-DF2": -0.89, "RPBE": -0.4, "ωB97M-V on a cluster": -0.77}, {"member": "H", "r²SCAN+rVV10": -0.67, "CCSD(T) on a cluster": -0.49, "HSE06-D3(BJ)": -0.74, "rev-vdW-DF2": -0.62, "RPBE": -0.24, "ωB97M-V on a cluster": -0.58}, {"member": "none", "r²SCAN+rVV10": -0.81, "HSE06-D3(BJ)": -0.85, "rev-vdW-DF2": -0.72, "RPBE": -0.32}], "agreement": {"margin": 0.03, "all methods but CCSD(T) on a cluster and RPBE and ωB97M-V on a cluster": {"on_each_member's_sign": {"agree": 3, "disagree": 0}, "on_each_pair's_order": {"agree": 3, "disagree": 0}}, "all methods": {"on_each_member's_sign": {"agree": 3, "disagree": 0}, "on_each_pair's_order": {"agree": 3, "disagree": 0}}, "HSE06-D3(BJ) against r²SCAN+rVV10": {"on_each_member's_sign": {"agree": 3, "disagree": 0}, "on_each_pair's_order": {"agree": 3, "disagree": 0}, "mean_difference": -0.06, "mean_absolute_difference_as_percent_of_the_mean_size": 7.4, "mean_absolute_difference_in_changes_between_members_as_percent_of_their_mean_size": 11.1}, "rev-vdW-DF2 against r²SCAN+rVV10": {"on_each_member's_sign": {"agree": 3, "disagree": 0}, "on_each_pair's_order": {"agree": 3, "disagree": 0}, "mean_difference": 0.0633, "mean_absolute_difference_as_percent_of_the_mean_size": 7.9, "mean_absolute_difference_in_changes_between_members_as_percent_of_their_mean_size": 14.8}, "RPBE against r²SCAN+rVV10": {"on_each_member's_sign": {"agree": 3, "disagree": 0}, "on_each_pair's_order": {"agree": 3, "disagree": 0}, "mean_difference": 0.487, "mean_absolute_difference_as_percent_of_the_mean_size": 60.3, "mean_absolute_difference_in_changes_between_members_as_percent_of_their_mean_size": 40.7}, "CCSD(T) on a cluster against r²SCAN+rVV10": {"on_each_member's_sign": {"agree": 2, "disagree": 0}, "on_each_pair's_order": {"agree": 1, "disagree": 0}, "mean_difference": 0.195, "mean_absolute_difference_as_percent_of_the_mean_size": 24.2, "mean_absolute_difference_in_changes_between_members_as_percent_of_their_mean_size": 11.1}, "ωB97M-V on a cluster against r²SCAN+rVV10": {"on_each_member's_sign": {"agree": 2, "disagree": 0}, "on_each_pair's_order": {"agree": 1, "disagree": 0}, "mean_difference": 0.13, "mean_absolute_difference_as_percent_of_the_mean_size": 16.1, "mean_absolute_difference_in_changes_between_members_as_percent_of_their_mean_size": 29.6}}}, {"quantity": "the adsorption energy, in eV", "methods_and_checks": [{"for": ["Cl", "H"], "about": "Plane-wave PAW DFT on slabs in the DFT code, with no zero-point terms. A learned potential proposed the structures, r²SCAN+rVV10 converged them, and any other method is a single point on those. This sort of step missed our check against measurements. Against 3 measured activation energies of hydrides' and HCl's sticking on Si(001) and Ge(001), with zero-point terms added and the lowest of our mechanisms for each, r²SCAN+rVV10 was off by 0.33 eV on average (98% of their mean size), and too low in each. On the same structures the error was 0.26 eV (77%) in HSE06-D3(BJ), 0.21 eV (62%) in rev-vdW-DF2, 0.19 eV (57%) in RPBE. An apparent activation energy of sticking is only a rough measure of the saddle's energy from the gas. RPBE has no dispersion term, so can put a state that dispersion binds, as it does a large adsorbed molecule, far too high. The methods' agreement is therefore also counted without it. A value “on a cluster” is a hybrid's on the slab, corrected to the named method on a cluster that is cut from it, and so isn't independent of that hybrid's."}, {"for": ["none"], "about": "Plane-wave PAW DFT on slabs in the DFT code, with no zero-point terms. A learned potential proposed the structures, r²SCAN+rVV10 converged them, and any other method is a single point on those. This sort of step missed our check against measurements. Against 3 measured activation energies of hydrides' and HCl's sticking on Si(001) and Ge(001), with zero-point terms added and the lowest of our mechanisms for each, r²SCAN+rVV10 was off by 0.33 eV on average (98% of their mean size), and too low in each. On the same structures the error was 0.26 eV (77%) in HSE06-D3(BJ), 0.21 eV (62%) in rev-vdW-DF2, 0.19 eV (57%) in RPBE. An apparent activation energy of sticking is only a rough measure of the saddle's energy from the gas. RPBE has no dispersion term, so can put a state that dispersion binds, as it does a large adsorbed molecule, far too high. The methods' agreement is therefore also counted without it."}], "members": [{"member": "Cl", "r²SCAN+rVV10": -1.17, "CCSD(T) on a cluster": -1.13, "HSE06-D3(BJ)": -1.28, "rev-vdW-DF2": -1.14, "RPBE": -0.61, "ωB97M-V on a cluster": -1.23}, {"member": "H", "r²SCAN+rVV10": -0.73, "CCSD(T) on a cluster": -0.65, "HSE06-D3(BJ)": -0.82, "rev-vdW-DF2": -0.68, "RPBE": -0.3, "ωB97M-V on a cluster": -0.77}, {"member": "none", "r²SCAN+rVV10": -1.01, "HSE06-D3(BJ)": -1.09, "rev-vdW-DF2": -0.93, "RPBE": -0.5}], "agreement": {"margin": 0.03, "all methods but CCSD(T) on a cluster and RPBE and ωB97M-V on a cluster": {"on_each_member's_sign": {"agree": 3, "disagree": 0}, "on_each_pair's_order": {"agree": 3, "disagree": 0}}, "all methods": {"on_each_member's_sign": {"agree": 3, "disagree": 0}, "on_each_pair's_order": {"agree": 3, "disagree": 0}}, "HSE06-D3(BJ) against r²SCAN+rVV10": {"on_each_member's_sign": {"agree": 3, "disagree": 0}, "on_each_pair's_order": {"agree": 3, "disagree": 0}, "mean_difference": -0.0933, "mean_absolute_difference_as_percent_of_the_mean_size": 9.6, "mean_absolute_difference_in_changes_between_members_as_percent_of_their_mean_size": 6.8}, "rev-vdW-DF2 against r²SCAN+rVV10": {"on_each_member's_sign": {"agree": 3, "disagree": 0}, "on_each_pair's_order": {"agree": 3, "disagree": 0}, "mean_difference": 0.0533, "mean_absolute_difference_as_percent_of_the_mean_size": 5.5, "mean_absolute_difference_in_changes_between_members_as_percent_of_their_mean_size": 11.4}, "RPBE against r²SCAN+rVV10": {"on_each_member's_sign": {"agree": 3, "disagree": 0}, "on_each_pair's_order": {"agree": 3, "disagree": 0}, "mean_difference": 0.5, "mean_absolute_difference_as_percent_of_the_mean_size": 51.5, "mean_absolute_difference_in_changes_between_members_as_percent_of_their_mean_size": 29.5}, "CCSD(T) on a cluster against r²SCAN+rVV10": {"on_each_member's_sign": {"agree": 2, "disagree": 0}, "on_each_pair's_order": {"agree": 1, "disagree": 0}, "mean_difference": 0.06, "mean_absolute_difference_as_percent_of_the_mean_size": 6.3, "mean_absolute_difference_in_changes_between_members_as_percent_of_their_mean_size": 9.1}, "ωB97M-V on a cluster against r²SCAN+rVV10": {"on_each_member's_sign": {"agree": 2, "disagree": 0}, "on_each_pair's_order": {"agree": 1, "disagree": 0}, "mean_difference": -0.05, "mean_absolute_difference_as_percent_of_the_mean_size": 5.3, "mean_absolute_difference_in_changes_between_members_as_percent_of_their_mean_size": 4.5}}}, {"quantity": "the reaction energy, in eV", "methods_and_checks": [{"for": ["Cl", "H"], "about": "Plane-wave PAW DFT on slabs in the DFT code, with no zero-point terms. A learned potential proposed the structures, r²SCAN+rVV10 converged them, and any other method is a single point on those. This sort of step missed our check against measurements. Against 3 measured activation energies of hydrides' and HCl's sticking on Si(001) and Ge(001), with zero-point terms added and the lowest of our mechanisms for each, r²SCAN+rVV10 was off by 0.33 eV on average (98% of their mean size), and too low in each. On the same structures the error was 0.26 eV (77%) in HSE06-D3(BJ), 0.21 eV (62%) in rev-vdW-DF2, 0.19 eV (57%) in RPBE. An apparent activation energy of sticking is only a rough measure of the saddle's energy from the gas. RPBE has no dispersion term, so can put a state that dispersion binds, as it does a large adsorbed molecule, far too high. The methods' agreement is therefore also counted without it. A value “on a cluster” is a hybrid's on the slab, corrected to the named method on a cluster that is cut from it, and so isn't independent of that hybrid's."}, {"for": ["none"], "about": "Plane-wave PAW DFT on slabs in the DFT code, with no zero-point terms. A learned potential proposed the structures, r²SCAN+rVV10 converged them, and any other method is a single point on those. This sort of step missed our check against measurements. Against 3 measured activation energies of hydrides' and HCl's sticking on Si(001) and Ge(001), with zero-point terms added and the lowest of our mechanisms for each, r²SCAN+rVV10 was off by 0.33 eV on average (98% of their mean size), and too low in each. On the same structures the error was 0.26 eV (77%) in HSE06-D3(BJ), 0.21 eV (62%) in rev-vdW-DF2, 0.19 eV (57%) in RPBE. An apparent activation energy of sticking is only a rough measure of the saddle's energy from the gas. RPBE has no dispersion term, so can put a state that dispersion binds, as it does a large adsorbed molecule, far too high. The methods' agreement is therefore also counted without it."}], "members": [{"member": "Cl", "r²SCAN+rVV10": -2.81, "CCSD(T) on a cluster": -2.77, "HSE06-D3(BJ)": -2.82, "rev-vdW-DF2": -2.56, "RPBE": -2.08, "ωB97M-V on a cluster": -2.85}, {"member": "H", "r²SCAN+rVV10": -2.76, "CCSD(T) on a cluster": -2.71, "HSE06-D3(BJ)": -2.76, "rev-vdW-DF2": -2.53, "RPBE": -2.18, "ωB97M-V on a cluster": -2.8}, {"member": "none", "r²SCAN+rVV10": -2.66, "HSE06-D3(BJ)": -2.65, "rev-vdW-DF2": -2.41, "RPBE": -2.02}], "agreement": {"margin": 0.03, "all methods but CCSD(T) on a cluster and RPBE and ωB97M-V on a cluster": {"on_each_member's_sign": {"agree": 3, "disagree": 0}, "on_each_pair's_order": {"agree": 2, "disagree": 0, "too_close_to_tell": 1}}, "all methods": {"on_each_member's_sign": {"agree": 3, "disagree": 0}, "on_each_pair's_order": {"agree": 2, "disagree": 1}}, "HSE06-D3(BJ) against r²SCAN+rVV10": {"on_each_member's_sign": {"agree": 3, "disagree": 0}, "on_each_pair's_order": {"agree": 3, "disagree": 0}, "mean_difference": 0.0, "mean_absolute_difference_as_percent_of_the_mean_size": 0.2, "mean_absolute_difference_in_changes_between_members_as_percent_of_their_mean_size": 13.3}, "rev-vdW-DF2 against r²SCAN+rVV10": {"on_each_member's_sign": {"agree": 3, "disagree": 0}, "on_each_pair's_order": {"agree": 2, "disagree": 0, "too_close_to_tell": 1}, "mean_difference": 0.243, "mean_absolute_difference_as_percent_of_the_mean_size": 8.9, "mean_absolute_difference_in_changes_between_members_as_percent_of_their_mean_size": 13.3}, "RPBE against r²SCAN+rVV10": {"on_each_member's_sign": {"agree": 3, "disagree": 0}, "on_each_pair's_order": {"agree": 2, "disagree": 1}, "mean_difference": 0.65, "mean_absolute_difference_as_percent_of_the_mean_size": 23.7, "mean_absolute_difference_in_changes_between_members_as_percent_of_their_mean_size": 100.0}, "CCSD(T) on a cluster against r²SCAN+rVV10": {"on_each_member's_sign": {"agree": 2, "disagree": 0}, "on_each_pair's_order": {"agree": 1, "disagree": 0}, "mean_difference": 0.045, "mean_absolute_difference_as_percent_of_the_mean_size": 1.6, "mean_absolute_difference_in_changes_between_members_as_percent_of_their_mean_size": 20.0}, "ωB97M-V on a cluster against r²SCAN+rVV10": {"on_each_member's_sign": {"agree": 2, "disagree": 0}, "on_each_pair's_order": {"agree": 1, "disagree": 0}, "mean_difference": -0.04, "mean_absolute_difference_as_percent_of_the_mean_size": 1.4, "mean_absolute_difference_in_changes_between_members_as_percent_of_their_mean_size": 0.0}}}]}